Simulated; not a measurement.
{"formula": "V4S9Br4", "space_group": "P4/nmm", "property": "band gap", "method": {"name": "HSE06, without phonons or spin–orbit coupling", "program": "dft", "known_error": "In our tests on 44 magnetic insulators of 3d metals, HSE06 missed the measured gap, mostly an edge of absorption, by 0.7 eV on average, and was usually too wide."}, "notes": ["HSE06's band edges were sought on its k-mesh, at points where the ground state's bands lie at or near their edges, and where its own levels pointed to a narrower gap. So a place that symmetry doesn't fix is usually taken from those bands, and is only rough.", "HSE06 can hold up moments and open a false gap in a compound that is really a metal, as many with one d electron or a mixed valence are.", "Coordinates of k are in the reciprocal axes of the conventional cell.", "The remaining notes are on the crystal's structure and ground state.", "r²SCAN+rVV10 can choose the wrong magnetic order, or give one to a crystal that really has none."], "caution": "The crystal's structure or ground state is in some doubt; see the notes after the results.", "values": {"band_gap_eV": 1.65, "gap_type": "indirect", "valence_top_at": "A", "conduction_bottom_at": "X", "least_direct_gap_eV": 1.7, "least_direct_gap_at": "near k = (0.5, 0.25, 0)"}, "structure": {"origin_choice": 2, "cell": {"a": 10.92, "c": 7.021}, "sites": [["V", "8j", 0.1111, 0.1111, 0.1252], ["S", "2c", 0.25, 0.25, 0.9777], ["S", "8i", 0.25, 0.0354, 0.3588], ["S", "8i", 0.25, 0.5578, 0.1094], ["Br", "8j", 0.0519, 0.0519, 0.7768]], "relaxed_in": "r²SCAN+rVV10", "starting_structure": "a calculated one from the Materials Project"}, "ground_state": {"method": "r²SCAN+rVV10", "program": "dft", "energy_above_hull_meV_per_atom": 0, "band_gap_eV": 0.93, "magnetic_order": "antiferromagnetic"}, "notes_on_the_results": {"notes": ["The remaining notes are on the crystal's structure and ground state.", "In its magnetic order, a distortion shifts atoms by up to 0.03 Å, which is averaged out in the structure that is given."]}, "run_times": {"this_property": ["HSE06 single point with band energies (34 atoms, 12 k-points, bands at 6 k-points, spin-polarised): 95 s on 32 vCPUs (AMD EPYC)."]}}